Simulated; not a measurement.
{"formula": "LiAl(PO4)(OH)", "space_group": "P-1", "property": "relaxed structure and ground state", "method": {"name": "PBEsol", "program": "dft", "in_general": "The crystal is relaxed with density functional theory in a plane-wave PAW code, using PBEsol, a GGA functional, with spin. DFT starts from a learned potential's guess (PET-MAD or PET-OMat) where that lies near the starting structure, and from the starting structure too where the guess goes far. A few collinear magnetic orders are tried wherever a moment survives, and the relaxation keeps the starting symmetry unless such an order lowers it. All this is at 0 K, for perfectly ordered crystals, without zero-point energy, spin–orbit coupling, a Hubbard U or long-range dispersion forces."}, "structure": {"cell": {"a": 5.028, "b": 5.213, "c": 7.033, "alpha": 106.39, "beta": 109.06, "gamma": 98.31}, "sites": [["Li", "2i", 0.2529, 0.6104, 0.184], ["Al", "1a", 0, 0, 0], ["Al", "1b", 0, 0, 0.5], ["H", "2i", 0.3474, 0.0716, 0.3463], ["P", "2i", 0.3254, 0.6427, 0.7677], ["O", "2i", 0.117, 0.6723, 0.8893], ["O", "2i", 0.1412, 0.9601, 0.2749], ["O", "2i", 0.2682, 0.7968, 0.6068], ["O", "2i", 0.3016, 0.3339, 0.6588], ["O", "2i", 0.3561, 0.24, 0.0691]], "relaxed_in": "PBEsol", "starting_structure": "a measured one from the Crystallography Open Database", "before_relaxation": {"space_group": "P-1", "cell": {"a": 5.032, "b": 5.188, "c": 7.019, "alpha": 106.62, "beta": 109.27, "gamma": 97.9}, "sites": [["Li", "2i", 0.2506, 0.6102, 0.1899], ["Al", "1a", 0, 0, 0], ["Al", "1b", 0, 0, 0.5], ["H", "2i", 0.312, 0.054, 0.348], ["P", "2i", 0.3261, 0.6418, 0.7665], ["O", "2i", 0.1221, 0.6753, 0.8897], ["O", "2i", 0.1361, 0.9581, 0.2735], ["O", "2i", 0.2627, 0.7903, 0.6035], ["O", "2i", 0.3018, 0.3326, 0.6592], ["O", "2i", 0.3562, 0.24, 0.0743]]}}, "values": {"volume_Å3_per_atom": 8.96, "density_g_per_cm3": 3.0, "formation_energy_eV_per_atom": -2.43, "band_gap_eV": 5.84, "least_direct_gap_eV": 5.88, "magnetic_order": "none"}, "measured": ["Measured at an unlisted temperature: a = 5.032 Å, b = 5.188 Å, c = 7.019 Å, α = 106.62°, β = 109.27° and γ = 97.90° (Groat et al., American Mineralogist 75, 992, 1990; COD 9001290). The relaxed volume is 0.7% larger. In the measured cell, the relaxed fractional coordinates put every atom but H within 0.05 Å of its measured place, and every H within 0.20 Å. A measured place of H is often rough, above all where it was found with X-rays, which hardly see H and put it too near the atom that it is bonded to."], "notes_on_the_results": {"notes": ["Relaxed LiAl(PO₄)(OH): space group P-1, 18 atoms in the primitive cell, 8.96 Å³ per atom, 3.00 g/cm³", "Neighbours: Li has 6 O (5 at 1.98 to 2.09 and 1 at 2.83 Å) and 1 Li at 2.77 Å [2 more O at 3.20 to 3.24 Å]. Al1 and Al2 have 6 O at 1.86 to 1.93 Å [AlO₆ octahedron, angles 86 to 94°]. H has 1 O at 0.99 Å, and faces 1 O at 1.84 Å (O–H···O 161°). P has 4 O (3 at 1.54 and 1 at 1.55 Å). O1 has 1 P at 1.55 Å, 1 Al at 1.93 Å and 2 Li at 2.01 and 2.09 Å. O2 has 1 H at 0.99 Å, 2 Al at 1.91 Å and 1 Li at 1.98 Å. O3 has 1 P at 1.54 Å, 1 Al at 1.93 Å (P–O–Al 139°) and 1 Li at 2.83 Å. O4 and O5 have 1 P at 1.54 Å, 1 Al at 1.86 to 1.90 Å and 1 Li at 2.08 Å. The shortest Li–P distance is 2.63 Å, Li–Al 2.93 Å and Al–Al 3.52 Å.", "DFT ends in this structure both from the starting structure and from a learned potential's guess.", "Formation energy: −2.430 eV per atom, from bcc Li (space group Im-3m), fcc Al (space group Fm-3m), H₂ molecules, black P (space group Cmce; measured enthalpies usually start from red P or else from white P, which lies higher) and O₂ molecules.", "Magnetism: no moments survive from a start with parallel spins.", "Band gap (PBEsol): 5.84 eV, indirect, from a point near k = (0.37, 0.06, −0.31) to Γ. The least direct gap is 5.88 eV, at Γ. Here k is in the reciprocal axes of the conventional cell."]}, "run_times": {"this_calculation": ["PBEsol single point, 2 runs (18 atoms, 72 k-points, spin-polarised): 9 to 15 s each on 4 vCPUs (AMD EPYC).", "PBEsol single point (18 atoms, 270 k-points): 10 s on 16 vCPUs (Intel Xeon).", "PBEsol relaxation, 2 runs (18 atoms, 7 steps): 6 s (45 k-points) and 8 s (72 k-points) on 16 vCPUs (Intel Xeon).", "PBEsol single point with band energies (18 atoms, 72 k-points, bands at 215 k-points): 10 s on 16 vCPUs (AMD EPYC).", "PBEsol single point with band energies, 2 runs (18 atoms, 72 k-points): 5 s (bands at 15 k-points) and 6 s (bands at 30 k-points) on 4 vCPUs (AMD EPYC).", "Together these used 11 vCPU-minutes."]}}